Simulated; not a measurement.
{"property": "migration barrier, by several methods", "host": "SrTiO3", "host_structure": "tetragonal", "defect": "interstitial Ru", "charge": 4, "unpaired_electrons": 2, "definition": "The highest point of the lowest path that was found on which the guest can travel without end in at least one direction, counted from the defect's lowest form (a form is a relaxed local minimum), at a fixed charge and spin. As for diffusion in equilibrium, the path needn't pass through that form, though a guest that starts there has to get out of it first. The guest may take a host atom's site while that atom stays beside it (within 3.3 Å for the lowest form, unless the path has a lower one, and about 4.7 Å on the way, or 0.3 Å more in the larger cell). It leaves out the energy to form the defect, and any trapping at others. That path is r²SCAN's, for travel in all three dimensions, to within about 0.05 eV. A rough first look in r²SCAN tried the charges +4, +3, +2 and +1. This one was taken as the lowest of those over part of the gap. It needn't be the stable one at a given Fermi level.", "in_every_method": "The structures are r²SCAN's, in fixed supercells on the host's r²SCAN lattice, and the other methods' values are at those. A method shares the doubts of those that it builds on. There is no zero-point, thermal or spin–orbit term, and the two functionals have no added dispersion term. The number of unpaired electrons is held. A charged cell has a uniform background, and no correction, which would nearly cancel in a barrier.", "check_against_measurements": "The only measured barriers of interstitials in oxides were of H, Li and He in TiO₂, SnO₂ and In₂O₃. The methods agreed far better with each other than with those. The search can miss a lower form or path, which no later method would mend, and a measured barrier can include trapping or be along a harder direction.", "methods": [{"method": "r²SCAN", "program": "dft", "how": "Plane-wave PAW DFT, on the host's r²SCAN lattice, with the supercell fixed and all atoms free. Forms were relaxed from many starts and joined by climbing-image elastic bands, in r²SCAN at 420 eV, in 80 sites with one mean-value k-point. The search then went on from its low forms and hops in 270 sites with one mean-value k-point. In all it took 436 relaxations and 479 bands in r²SCAN. r²SCAN's barrier is from single points on the deciding structures, at 520 eV with 2×2×2 k-points. Those runs were made earlier, and aren't among the times below.", "known_error": "It missed 5 measured barriers in oxides by 0.42 eV on average (at worst 1.16 too low).", "doubts": ["Some of these results are doubtful; see the notes after them."], "barrier_eV": 0.53, "notes_on_the_results": {"doubts": ["The search reached its limit of time before it had tried every likely hop, so a lower path is likelier than usual.", "The test that the top is a first-order saddle didn't settle."]}}, {"method": "HSE06", "program": "dft", "how": "r²SCAN's value, plus the change from r²SCAN to HSE06 in self-consistent single points, in 80 sites at 520 eV with one mean-value k-point.", "known_error": "It missed 5 measured barriers in oxides by 0.44 eV on average (at worst 1.17 too low).", "barrier_eV": 0.64}, {"method": "RPA+ on r²SCAN's orbitals", "program": "dft", "how": "r²SCAN's value, plus the change from r²SCAN to exact exchange with random-phase correlation and a local short-range correction, evaluated once on r²SCAN's orbitals. That is for the whole cell of 80 sites at 500 eV, without the cores' correlation, at the one k-point (½, ½, 0).", "known_error": "It missed 5 measured barriers in oxides by 0.47 eV on average (at worst 1.16 too low). Another k-point moved its change by up to 0.24 eV in a test with a small gap, and by 0.03 or less in four others.", "barrier_eV": 0.52, "each_run_with_its_scf": ["22.9 minutes on 32 vCPUs, with 26 GiB", "24.1 minutes on 32 vCPUs, with 26 GiB"]}, {"method": "RPA+ on HSE06's orbitals", "program": "dft", "how": "HSE06's value, plus the change from HSE06 to exact exchange with random-phase correlation and a local short-range correction, evaluated once on HSE06's orbitals. That is for the whole cell of 80 sites at 500 eV, without the cores' correlation, at the one k-point (½, ½, 0).", "known_error": "It missed 5 measured barriers in oxides by 0.47 eV on average (at worst 1.16 too low). Other k-points moved its change by up to 0.05 eV in five hops in Si and Ge.", "barrier_eV": 0.51, "each_run_with_its_scf": ["32.5 minutes on 32 vCPUs, with 36 GiB", "37.6 minutes on 32 vCPUs, with 36 GiB"]}, {"method": "CCSD(T) embedded in RPA+", "program": "dft", "how": "The value in RPA+ on HSE06's orbitals, plus the change when coupled cluster with singles, doubles and perturbative triples replaces it for a region around the defect, in the same cell and at the same k-point. It keeps about 8 to 11 virtual natural orbitals for each occupied one, with an MP2 correction for more. The rest of the crystal stays in RPA+.", "known_error": "It missed 5 measured barriers in oxides by 0.46 eV on average (at worst 1.13 too low). A larger region or more virtual orbitals moved it by up to 0.03 eV in five simple closed-shell hops.", "why_null": "It wasn't run, since a region of whole shells, with all the nearest neighbours of the atoms that change, would have over about 33 occupied orbitals, the limit that was set for these machines' memory.", "barrier_eV": null}], "structures": {"about": "r²SCAN's places in the smaller cell, in Å, of the atoms near the change, at the minimum and then at the saddle, where like atoms are paired by nearness. The saddle needn't lie beside the minimum, so the arrows needn't show a single hop, and an atom's periodic image may be nearer to the guest than the place that is shown.", "unit_cell_ang": [[5.518, 0.0, 0.0], [0.0, 5.518, 0.0], [0.0, 0.0, 7.827]], "supercell_ang": [[-11.036, 0.0, 0.0], [0.0, 11.036, 0.0], [5.518, -5.518, -7.827]], "atoms": ["Ru 0.00 0.00 0.00 → 0.46 0.16 0.23", "O 1.54 -0.90 0.84 → 1.86 -1.10 0.55", "O 1.46 1.46 0.02 → 1.60 1.56 0.63", "O -0.90 1.54 0.84 → -0.90 1.59 0.27", "O -1.71 0.36 -1.22 → -2.34 0.26 -1.58", "O -1.24 -1.24 0.74 → -0.94 -0.93 0.75", "Ti -2.64 0.39 0.48 → -2.54 0.37 0.28", "Ti 0.37 3.13 0.29 → 0.36 3.23 0.29", "Ti 3.13 0.37 0.29 → 3.34 0.36 0.31", "Ti -2.41 0.40 -3.73 → -2.44 0.36 -3.68", "Ti 0.39 -2.64 0.49 → 0.37 -2.64 0.35", "O 0.36 -1.71 -1.21 → 0.31 -2.01 -1.45", "Sr 0.48 0.48 -2.46 → 0.34 0.42 -2.37", "Sr 3.12 -2.36 2.33 → 3.14 -2.39 2.34", "Sr 0.46 0.46 2.73 → 0.32 0.43 2.89", "Sr -2.36 3.12 2.33 → -2.39 3.14 2.33", "O 0.21 3.08 -1.63 → 0.44 3.07 -1.58", "O 3.08 0.21 -1.63 → 2.94 0.37 -1.54", "O -2.73 0.44 2.39 → -2.44 0.55 2.39", "O 0.44 -2.74 2.39 → 0.39 -2.58 2.34", "Sr -2.30 -2.30 -1.56 → -2.39 -2.38 -1.68", "O 0.59 3.11 2.39 → 0.25 3.09 2.37", "O 3.11 0.59 2.39 → 3.26 0.41 2.37", "Sr 3.16 3.16 2.32 → 3.12 3.10 2.32", "O -3.91 -0.93 0.21 → -3.64 -1.10 0.43", "O -3.77 1.78 0.17 → -3.81 1.70 0.28", "O -3.75 1.69 -3.25 → -3.79 1.74 -3.44", "O 4.32 -1.07 0.44 → 4.62 -0.91 0.31", "Sr -5.24 0.36 -1.64 → -5.13 0.36 -1.70", "O -3.72 -1.01 -3.32 → -3.82 -0.98 -3.59", "O 1.75 4.37 0.29 → 1.82 4.34 0.42", "Sr 3.11 -2.36 -1.67 → 3.10 -2.36 -1.64", "O -1.07 4.32 0.43 → -0.98 4.49 0.33", "O -1.01 -1.01 -3.74 → -1.06 -1.02 -3.74", "O 1.78 -3.77 0.17 → 1.65 -3.90 0.22", "O 4.38 1.75 0.28 → 4.40 1.86 0.29", "Sr -2.36 3.11 -1.67 → -2.39 3.11 -1.70", "O -1.07 1.78 -3.76 → -1.08 1.81 -3.65", "Sr 3.10 3.10 -1.70 → 3.13 3.12 -1.71"]}, "run_times": ["r²SCAN single point, in the DFT code, 2 runs (81 atoms): 18 to 20 s each on 16 vCPUs (AMD EPYC).", "HSE06 single point, in the DFT code, 2 runs (81 atoms): 148 to 152 s each on 16 vCPUs (AMD EPYC).", "RPA+ single point on r²SCAN's orbitals, in the DFT code, 2 runs (81 atoms): 1,377 to 1,447 s each on 32 vCPUs (AMD EPYC).", "RPA+ single point on HSE06's orbitals, in the DFT code, 2 runs (81 atoms): 1,949 to 2,257 s each on 32 vCPUs (AMD EPYC)."]}